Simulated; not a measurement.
{"formula": "Pr6Fe13Pb", "space_group": "I4/mcm", "property": "orbital make-up of the electronic states", "method": {"name": "r²SCAN, with Löwdin's projections of the states", "program": "our DFT code", "known_error": "In our tests on 61 crystals, our DFT code and VASP agreed within 0.05 eV on a centre and 1 point on a share nine times in ten, but another choice of orbitals often changes a share by 10 to 60% of itself, and typically moves a centre by 0.1 eV, or by 0.3 for an early metal's d and 0.7 for a metal's p."}, "notes": ["Our DFT code projects the states on free atoms' orbitals, made orthogonal by Löwdin's method, and our own script averages over energy, so counts and shares are approximate.", "A shell's centre is the mean energy of the middle 80% of its filled states, over all its element's atoms, and its marks are the means around their 10% and 90% points. Its count includes its share of the bonds, so a formally empty shell has one too.", "Energies are from the Fermi level, and states are counted down to −12 eV, or −17 for Pr 5d, Pb 6s and Pb 6p. A shell may have gaps between its marks, so its centre is a mean and needn't be a level. Weight in a distant band can pull a mark far out, and the centre too.", "Densities of states are of both spins, and are converged to about 5%, except beside narrow peaks and in dips. Those at the Fermi level are averaged over about 0.1 eV, so beside a steep edge they take in its tail.", "The rest of the states lies in shells that aren't named, such as most elements' outer s, or in no orbital, as between the atoms. Most metals' empty p shells aren't projected on, so their neighbours' counts and shares take in part of that weight.", "The d shell of Pr is wide enough to take in part of the neighbours' states, so its weight in the filled states and at the Fermi level can be too high.", "These states are calculated without spin–orbit coupling, which would split Pb 6p.", "The remaining notes are on the crystal's structure and ground state.", "Pr is calculated as trivalent, with its 4f electrons held in the core, so their moment and levels are left out. Its PAW file is pslibrary's, regenerated with an added f projector that was set by agreement with VASP.", "r²SCAN puts the magnetic metals Cr, Fe and Co too low in energy beside many of their compounds, so one that has been made can seem unstable, most of all where that element is among its competing phases.", "r²SCAN can give a metal moments that are too large, or that the real one lacks, and can choose the wrong order."], "structure": {"cell": {"a": 8.154, "c": 23.987}, "sites": [["Pr", "8f", 0, 0, 0.1048], ["Pr", "16l", 0.1627, 0.6627, 0.1857], ["Fe", "4d", 0, 0.5, 0], ["Fe", "16k", 0.067, 0.2092, 0], ["Fe", "16l", 0.1115, 0.6115, 0.4091], ["Fe", "16l", 0.1784, 0.6784, 0.0568], ["Pb", "4a", 0, 0, 0.25]], "relaxed_in": "r²SCAN", "starting_structure": "a measured one from the Crystallography Open Database"}, "values": {"filled_shells": {"Pr 5d": {"electrons_per_atom": 2.3, "centre_eV": -1.45, "lower_mark_eV": -3.8, "upper_mark_eV": -0.3}, "Fe 3d": {"electrons_per_atom": 6.7, "centre_eV": -2.5, "lower_mark_eV": -4.4, "upper_mark_eV": -0.8}, "Pb 6s": {"electrons_per_atom": 1.5, "centre_eV": -8.62, "lower_mark_eV": -8.7, "upper_mark_eV": -7.6}, "Pb 6p": {"electrons_per_atom": 3.1, "centre_eV": -1.74, "lower_mark_eV": -2.8, "upper_mark_eV": -0.6}}, "states_at_the_fermi_level_per_eV_per_atom": 0.71, "mean_states_per_eV_per_atom_in_ranges_from_the_fermi_level": {"−1.5 to 0 eV": 1.24, "−0.3 to 0 eV": 0.77, "0 to 0.3 eV": 0.69, "0 to 1.5 eV": 0.91}, "shares_at_the_fermi_level_percent": {"Fe 3d": 44, "Pr 5d": 34, "Pb 6p": 2, "the rest": 20}, "states_at_the_fermi_level_per_eV_per_atom_of_its_element": {"Pr 5d": 0.8, "Fe 3d": 0.48, "Pb 6s": 0.026, "Pb 6p": 0.29}}, "ground_state": {"method": "r²SCAN", "program": "our DFT code", "energy_above_hull_meV_per_atom": 26, "magnetic_order_without_4f_moments": "antiferromagnetic"}, "notes_on_the_results": {"notes": ["Within 1.5 eV of the Fermi level the density of states, per eV and atom and averaged over about 0.1 eV, is highest (1.80) at −1.45 eV. Within 1.5 eV of the Fermi level it is lowest (0.48) at +0.55 eV."]}, "run_times": {"this_property": ["Our DFT code, r²SCAN single point with density of states (80 atoms, 75 k-points, 192-point k-mesh for the density of states, spin-polarised): 52 min on 16 vCPUs (Intel Xeon)."]}}